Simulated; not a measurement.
{"series": "Responses to fields and strains: ZrO2 with 2 X on cation sites and 1 anion vacancy, in a cell of 32 formula units, as a (001) film at -3% strain", "what_changes": "the element X", "about": "These values are gathered from the members' own records, and the series may have further members that aren't given here. A pair of members is compared in the methods that have both. The methods disagree on it if two put it in opposite orders, each by more than any stated margin, and it's otherwise too close to tell if one is within that margin. Signs are counted likewise. A percentage is null where the mean size is within the margin. Agreement between methods doesn't show that they're right.", "quantities": [{"quantity": "the polar phase's static permittivity normal to the film", "methods_and_checks": ["DFT, for one domain at 0 K, from structures that the learned potential PET-MAD proposed. Each functional has its own relaxations. Against measurements, the static permittivity of stress-free cells in r²SCAN+rVV10 had errors of −31 to +145% (8 values) in HfO2 and its alloys and −11 to +27% (6 values) in ZrO2 and its alloys."], "members": [{"member": "Al", "r²SCAN+rVV10": 32.1, "r²SCAN": 34.3, "PBEsol": 33.4, "LDA": 31.3}, {"member": "Y", "r²SCAN+rVV10": 28.4, "r²SCAN": 28.6, "PBEsol": 29.5, "LDA": 30.1}, {"member": "La", "r²SCAN+rVV10": 28.7, "r²SCAN": 28.9, "PBEsol": 29.8, "LDA": 30.5}, {"member": "Gd", "r²SCAN+rVV10": 35.3, "r²SCAN": 39.1, "PBEsol": 36.4}, {"member": "Ga", "r²SCAN+rVV10": 33.6, "r²SCAN": 34.7, "PBEsol": 35.2, "LDA": 35.1}, {"member": "Sc", "r²SCAN+rVV10": 27.2, "r²SCAN": 27.4, "PBEsol": 28.0, "LDA": 27.9}], "agreement": {"margin": 0.4, "all methods": {"on_each_member's_sign": {"agree": 6, "disagree": 0}, "on_each_pair's_order": {"agree": 13, "disagree": 0, "too_close_to_tell": 2}}, "r²SCAN against r²SCAN+rVV10": {"on_each_member's_sign": {"agree": 6, "disagree": 0}, "on_each_pair's_order": {"agree": 13, "disagree": 0, "too_close_to_tell": 2}, "mean_difference": 1.28, "mean_absolute_difference_as_percent_of_the_mean_size": 4.2, "mean_absolute_difference_in_changes_between_members_as_percent_of_their_mean_size": 41.8}, "PBEsol against r²SCAN+rVV10": {"on_each_member's_sign": {"agree": 6, "disagree": 0}, "on_each_pair's_order": {"agree": 14, "disagree": 0, "too_close_to_tell": 1}, "mean_difference": 1.17, "mean_absolute_difference_as_percent_of_the_mean_size": 3.8, "mean_absolute_difference_in_changes_between_members_as_percent_of_their_mean_size": 7.7}, "LDA against r²SCAN+rVV10": {"on_each_member's_sign": {"agree": 5, "disagree": 0}, "on_each_pair's_order": {"agree": 9, "disagree": 0, "too_close_to_tell": 1}, "mean_difference": 0.98, "mean_absolute_difference_as_percent_of_the_mean_size": 4.3, "mean_absolute_difference_in_changes_between_members_as_percent_of_their_mean_size": 37.6}}}, {"quantity": "the polar phase's e33, in C/m²", "methods_and_checks": ["DFT, for one domain at 0 K, from structures that the learned potential PET-MAD proposed. Each functional has its own relaxations. Signs are for an axis along the polarisation, as counted from the fluorite structure. This quantity wasn't checked against measurements in HfO2 or ZrO2."], "members": [{"member": "Al", "r²SCAN+rVV10": -0.28, "r²SCAN": -0.18, "PBEsol": -0.13, "LDA": -0.44}, {"member": "Y", "r²SCAN+rVV10": -0.64, "r²SCAN": -0.34, "PBEsol": -0.5, "LDA": -0.87}, {"member": "La", "r²SCAN+rVV10": -0.53, "r²SCAN": -0.23, "PBEsol": -0.48, "LDA": -0.94}, {"member": "Gd", "r²SCAN+rVV10": 0.27, "r²SCAN": 0.75, "PBEsol": 0.37}, {"member": "Ga", "r²SCAN+rVV10": -0.07, "r²SCAN": 0.16, "PBEsol": 0.05, "LDA": -0.31}, {"member": "Sc", "r²SCAN+rVV10": -0.36, "r²SCAN": -0.13, "PBEsol": -0.3, "LDA": -0.56}], "agreement": {"margin": 0.015, "all methods": {"on_each_member's_sign": {"agree": 5, "disagree": 1}, "on_each_pair's_order": {"agree": 13, "disagree": 2}}, "r²SCAN against r²SCAN+rVV10": {"on_each_member's_sign": {"agree": 5, "disagree": 1}, "on_each_pair's_order": {"agree": 14, "disagree": 1}, "mean_difference": 0.273, "mean_absolute_difference_as_percent_of_the_mean_size": 76.3, "mean_absolute_difference_in_changes_between_members_as_percent_of_their_mean_size": 36.3}, "PBEsol against r²SCAN+rVV10": {"on_each_member's_sign": {"agree": 5, "disagree": 1}, "on_each_pair's_order": {"agree": 15, "disagree": 0}, "mean_difference": 0.103, "mean_absolute_difference_as_percent_of_the_mean_size": 28.8, "mean_absolute_difference_in_changes_between_members_as_percent_of_their_mean_size": 12.6}, "LDA against r²SCAN+rVV10": {"on_each_member's_sign": {"agree": 5, "disagree": 0}, "on_each_pair's_order": {"agree": 9, "disagree": 1}, "mean_difference": -0.248, "mean_absolute_difference_as_percent_of_the_mean_size": 66.0, "mean_absolute_difference_in_changes_between_members_as_percent_of_their_mean_size": 38.8}}}, {"quantity": "the polar phase's d33 with its plane clamped, in pm/V", "methods_and_checks": ["DFT, for one domain at 0 K, from structures that the learned potential PET-MAD proposed. Each functional has its own relaxations. Signs are for an axis along the polarisation, as counted from the fluorite structure. This quantity wasn't checked against measurements in HfO2 or ZrO2."], "members": [{"member": "Al", "r²SCAN+rVV10": -0.73, "r²SCAN": -0.61, "PBEsol": -0.36, "LDA": -1.04}, {"member": "Y", "r²SCAN+rVV10": -1.58, "r²SCAN": -0.84, "PBEsol": -1.27, "LDA": -2.08}, {"member": "La", "r²SCAN+rVV10": -1.44, "r²SCAN": -0.63, "PBEsol": -1.35, "LDA": -2.52}, {"member": "Gd", "r²SCAN+rVV10": 0.48, "r²SCAN": 1.58, "PBEsol": 0.74}, {"member": "Ga", "r²SCAN+rVV10": -0.21, "r²SCAN": 0.33, "PBEsol": 0.08, "LDA": -0.74}, {"member": "Sc", "r²SCAN+rVV10": -0.85, "r²SCAN": -0.31, "PBEsol": -0.72, "LDA": -1.27}], "agreement": {"margin": 0.05, "all methods": {"on_each_member's_sign": {"agree": 5, "disagree": 1}, "on_each_pair's_order": {"agree": 12, "disagree": 2, "too_close_to_tell": 1}}, "r²SCAN against r²SCAN+rVV10": {"on_each_member's_sign": {"agree": 5, "disagree": 1}, "on_each_pair's_order": {"agree": 13, "disagree": 1, "too_close_to_tell": 1}, "mean_difference": 0.642, "mean_absolute_difference_as_percent_of_the_mean_size": 72.8, "mean_absolute_difference_in_changes_between_members_as_percent_of_their_mean_size": 41.9}, "PBEsol against r²SCAN+rVV10": {"on_each_member's_sign": {"agree": 5, "disagree": 1}, "on_each_pair's_order": {"agree": 14, "disagree": 1}, "mean_difference": 0.242, "mean_absolute_difference_as_percent_of_the_mean_size": 27.4, "mean_absolute_difference_in_changes_between_members_as_percent_of_their_mean_size": 14.0}, "LDA against r²SCAN+rVV10": {"on_each_member's_sign": {"agree": 5, "disagree": 0}, "on_each_pair's_order": {"agree": 9, "disagree": 1}, "mean_difference": -0.568, "mean_absolute_difference_as_percent_of_the_mean_size": 59.0, "mean_absolute_difference_in_changes_between_members_as_percent_of_their_mean_size": 47.8}}}, {"quantity": "the tetragonal phase's static permittivity normal to the film, with its fourfold axis along the film's normal", "methods_and_checks": ["DFT, for one domain at 0 K, from structures that the learned potential PET-MAD proposed. Each functional has its own relaxations. Against measurements, the static permittivity of stress-free cells in r²SCAN+rVV10 had errors of −31 to +145% (8 values) in HfO2 and its alloys and −11 to +27% (6 values) in ZrO2 and its alloys."], "members": [{"member": "Al", "note": "In r²SCAN the tetragonal cell has distorted with the cell's own period, and only 72% of the Hf and Zr that could have eight bonds keep them. That can halve its permittivity. The other methods are in a less distorted form.", "r²SCAN+rVV10": 18.5, "r²SCAN": 18.6, "PBEsol": 19.8, "LDA": 20.1}, {"member": "Y", "r²SCAN+rVV10": 20.1, "r²SCAN": 19.8, "PBEsol": 21.8, "LDA": 22.7}, {"member": "La", "r²SCAN+rVV10": 19.8, "r²SCAN": 19.8, "PBEsol": 21.2, "LDA": 21.6}, {"member": "Gd", "r²SCAN+rVV10": 20.4, "r²SCAN": 20.1, "PBEsol": 22.1, "LDA": 23.0}, {"member": "Ga", "r²SCAN+rVV10": 18.3, "r²SCAN": 18.3, "PBEsol": 19.6, "LDA": 19.9}, {"member": "Sc", "r²SCAN+rVV10": 18.9, "r²SCAN": 18.8, "PBEsol": 20.4, "LDA": 20.9}], "agreement": {"margin": 0.2, "all methods": {"on_each_member's_sign": {"agree": 6, "disagree": 0}, "on_each_pair's_order": {"agree": 12, "disagree": 0, "too_close_to_tell": 3}}, "r²SCAN against r²SCAN+rVV10": {"on_each_member's_sign": {"agree": 6, "disagree": 0}, "on_each_pair's_order": {"agree": 12, "disagree": 0, "too_close_to_tell": 3}, "mean_difference": -0.1, "mean_absolute_difference_as_percent_of_the_mean_size": 0.7, "mean_absolute_difference_in_changes_between_members_as_percent_of_their_mean_size": 18.5}, "PBEsol against r²SCAN+rVV10": {"on_each_member's_sign": {"agree": 6, "disagree": 0}, "on_each_pair's_order": {"agree": 14, "disagree": 0, "too_close_to_tell": 1}, "mean_difference": 1.48, "mean_absolute_difference_as_percent_of_the_mean_size": 7.7, "mean_absolute_difference_in_changes_between_members_as_percent_of_their_mean_size": 20.4}, "LDA against r²SCAN+rVV10": {"on_each_member's_sign": {"agree": 6, "disagree": 0}, "on_each_pair's_order": {"agree": 14, "disagree": 0, "too_close_to_tell": 1}, "mean_difference": 2.03, "mean_absolute_difference_as_percent_of_the_mean_size": 10.5, "mean_absolute_difference_in_changes_between_members_as_percent_of_their_mean_size": 50.6}}}, {"quantity": "the monoclinic phase's static permittivity normal to the film, with its long axis (when stress-free) along the film's normal and its twofold axis in the film's plane", "methods_and_checks": ["DFT, for one domain at 0 K, from structures that the learned potential PET-MAD proposed. Each functional has its own relaxations. Against measurements, the static permittivity of stress-free cells in r²SCAN+rVV10 had errors of −31 to +145% (8 values) in HfO2 and its alloys and −11 to +27% (6 values) in ZrO2 and its alloys."], "members": [{"member": "Al", "r²SCAN+rVV10": 15.9, "r²SCAN": 16.2, "PBEsol": 16.5, "LDA": 15.8}, {"member": "Y", "note": "In LDA the monoclinic cell lies 25% of the way from the pure phase to the tetragonal phase, so its permittivity can be far from an undistorted one's.", "r²SCAN+rVV10": 16.1, "r²SCAN": 16.2, "PBEsol": 16.5, "LDA": 16.2}, {"member": "La", "r²SCAN+rVV10": 17.5, "r²SCAN": 17.4, "PBEsol": 17.6, "LDA": 16.9}, {"member": "Gd", "note": "In r²SCAN+rVV10, r²SCAN and LDA the monoclinic cell lies 25 to 35% of the way from the pure phase to the tetragonal phase, so its permittivity can be far from an undistorted one's.", "r²SCAN+rVV10": 16.6, "r²SCAN": 16.5, "PBEsol": 16.9, "LDA": 16.7}, {"member": "Ga", "r²SCAN+rVV10": 16.2, "r²SCAN": 16.4, "PBEsol": 16.7, "LDA": 16.0}, {"member": "Sc", "r²SCAN+rVV10": 15.9, "r²SCAN": 16.1, "PBEsol": 16.4, "LDA": 15.7}], "agreement": {"margin": 0.2, "all methods": {"on_each_member's_sign": {"agree": 6, "disagree": 0}, "on_each_pair's_order": {"agree": 8, "disagree": 0, "too_close_to_tell": 7}}, "r²SCAN against r²SCAN+rVV10": {"on_each_member's_sign": {"agree": 6, "disagree": 0}, "on_each_pair's_order": {"agree": 9, "disagree": 0, "too_close_to_tell": 6}, "mean_difference": 0.1, "mean_absolute_difference_as_percent_of_the_mean_size": 1.0, "mean_absolute_difference_in_changes_between_members_as_percent_of_their_mean_size": 29.4}, "PBEsol against r²SCAN+rVV10": {"on_each_member's_sign": {"agree": 6, "disagree": 0}, "on_each_pair's_order": {"agree": 9, "disagree": 0, "too_close_to_tell": 6}, "mean_difference": 0.4, "mean_absolute_difference_as_percent_of_the_mean_size": 2.4, "mean_absolute_difference_in_changes_between_members_as_percent_of_their_mean_size": 31.4}, "LDA against r²SCAN+rVV10": {"on_each_member's_sign": {"agree": 6, "disagree": 0}, "on_each_pair's_order": {"agree": 9, "disagree": 0, "too_close_to_tell": 6}, "mean_difference": -0.15, "mean_absolute_difference_as_percent_of_the_mean_size": 1.3, "mean_absolute_difference_in_changes_between_members_as_percent_of_their_mean_size": 44.1}}}]}